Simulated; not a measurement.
{"formula": "Mn2MoGe", "space_group": "I4/mmm", "property": "magnetic ordering temperature, exchange couplings and magnons", "method": {"name": "r²SCAN linear response, with a classical Monte Carlo", "program": "The DFT code and UppASD 6.0.2"}, "notes": ["These values belong to the calculated collinear order, which may well not be the real one, and another order would have others.", "The spins are turned slightly, with all the electrons free to relax, and the energy is mapped on E = −Σ J e·e over pairs of unit vectors, so a positive J favours parallel spins.", "The Curie–Weiss temperature is much rougher than an ordering temperature, and can have the wrong sign where couplings compete.", "A coupling's neighbours are the number of such pairs that an atom of its first site has, on average.", "The remaining notes are on the crystal's structure and ground state.", "r²SCAN can give a metal moments that are too large, or that the real one lacks, and can choose the wrong order.", "r²SCAN's large moments on Mn made several metals' volumes over 5% too large in our tests."], "caution": "Some of these results are doubtful; see the notes after them.", "values": {"neel_temperature_K": 961, "mean_field_temperature_K": 1190, "curie_weiss_temperature_K": 423, "model_keeps_the_order": true, "magnon_bandwidth_meV": 279, "fastest_magnon_speed_km_per_s": 42, "mean_spins_with_what_they_induce_μB": {"Mn": 2.81}, "chief_couplings": [{"pair": "Mn–Mn", "distance_Å": 2.64, "neighbours": 4, "spins": "opposed", "J_meV": -21.6}, {"pair": "Mn–Mn", "distance_Å": 3.73, "neighbours": 4, "spins": "parallel", "J_meV": 18.6}, {"pair": "Mn–Mn", "distance_Å": 4.1, "neighbours": 2, "spins": "parallel", "J_meV": 0.41}, {"pair": "Mn–Mn", "distance_Å": 4.88, "neighbours": 8, "spins": "opposed", "J_meV": -17.0}, {"pair": "Mn–Mn", "distance_Å": 5.27, "neighbours": 4, "spins": "parallel", "J_meV": 10.2}, {"pair": "Mn–Mn", "distance_Å": 5.54, "neighbours": 8, "spins": "parallel", "J_meV": 8.5}, {"pair": "Mn–Mn", "distance_Å": 5.89, "neighbours": 8, "spins": "opposed", "J_meV": 3.8}, {"pair": "Mn–Mn", "distance_Å": 7.18, "neighbours": 16, "spins": "opposed", "J_meV": 4.8}]}, "structure": {"cell": {"a": 3.727, "c": 8.207}, "sites": [["Mn", "4d", 0, 0.5, 0.25], ["Mo", "2a", 0, 0, 0], ["Ge", "2b", 0, 0, 0.5]], "relaxed_in": "r²SCAN", "starting_structure": "a calculated one from the Alexandria database"}, "ground_state": {"method": "r²SCAN", "program": "dft", "energy_above_hull_meV_per_atom": 109, "magnetic_order": "antiferromagnetic"}, "notes_on_the_results": {"notes": ["In this calculation it is a metal.", "All of one atom's couplings add up to: Mn +308 meV. In such a sum each counts as positive where it favours this order. The model fades them out between 12 and 24 Å, and each sum is of the faded ones, though the chief couplings are given whole. In the model, parallel spins lie 99 meV per spin above this order, with the structure held.", "In the model this order is stable against every small turn, so no spiral, canting or other order lies lower.", "Couplings that oppose this order cancel 38% of those that favour it. The Monte Carlo's figure is sensitive to errors in that share.", "The magnons are from linear spin-wave theory without anisotropy. The higher magnons would be broadened by the electrons' spin flips.", "The response is on a k-mesh of 1,014 points, with a smearing of 0.1 eV.", "A metal's distant couplings converge slowly. In our test on 142 metals of up to 16 atoms, by the force theorem, a k-mesh 1.5 times as fine, with the couplings faded out by 36 Å, changed the mean-field temperature by a median 1%. It changed those stiffnesses and magnon speeds that we would give as values by a median 3%, and one in ten by over 14%, and it reversed the order's stability against small turns in 9 of the metals.", "The remaining notes are on the crystal's structure and ground state.", "The crystal's relaxation began in space group Fm-3m with 4 atoms in the primitive cell, and didn't keep that symmetry."]}, "run_times": {"this_property": ["r²SCAN single point (8 atoms, 128 k-points, spin-polarised, light settings): 7 s on 4 vCPUs (AMD EPYC).", "r²SCAN single point with exchange couplings (8 atoms, 1,014 k-points, spin-polarised): 18 min on 8 vCPUs (Intel Xeon).", "UppASD, classical Heisenberg Monte Carlo temperature scan with the model's ground state and spin waves (4 spins and 4,044 couplings per cell, supercells of some thousands of spins): 10 min on 4 vCPUs (AMD EPYC).", "Together these used 3.1 vCPU-hours."]}}